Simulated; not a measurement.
{"series": "recombinative desorption, as the site changes (reaction: Cl* + H* → HCl(g); crystal: Si; face: (001)-2×1; cover of the other sites: none; a guest atom: with one As atom in the nearest like top site that isn't bonded to the site)", "what_changes": "the site", "about": "These values are gathered from the members' own records, and the series may have further members that aren't given here. A pair of members is compared in the methods that have both. The methods disagree on it if two put it in opposite orders, each by more than any stated margin, and it's otherwise too close to tell if one is within that margin. Signs are counted likewise. A percentage is null where the mean size is within the margin. Agreement between methods doesn't show that they're right.", "quantities": [{"quantity": "the largest rise on the whole way from the reactants to the products, any desorption included, in eV", "methods_and_checks": ["Plane-wave PAW DFT on slabs in the DFT code, with no zero-point terms. A learned potential proposed the structures, r²SCAN+rVV10 converged them, and any other method is a single point on those. This sort of step missed our check against measurements. Against 6 measured barriers to the desorption of H₂ from Si, Ge and diamond, and of HCl and HBr from Ge, with zero-point terms added and the lowest of our mechanisms for each, r²SCAN+rVV10 was off by 0.33 eV on average (15% of their mean size), and too high in 4. On the same structures the error was 0.34 eV (15%) in HSE06-D3(BJ), 0.43 eV (19%) in rev-vdW-DF2, 0.49 eV (21%) in RPBE. Of 8 differences over 0.3 eV between those cases, r²SCAN+rVV10 had the right sign in 8, and was off by 0.63 eV (39%) on average. Most of the references rest on desorption peaks with an assumed prefactor, and are uncertain by about 15%. The largest misses, on diamond, are each for one mechanism. RPBE has no dispersion term, so can put a state that dispersion binds, as it does a large adsorbed molecule, far too high. The methods' agreement is therefore also counted without it."], "members": [{"member": "at neighbouring atoms of two dimers in one row (Si–Cl and Si–H)", "note": "No saddle was found. Its own record lists a doubt.", "r²SCAN+rVV10": 2.86, "HSE06-D3(BJ)": 2.75, "rev-vdW-DF2": 2.44, "RPBE": 2.12}, {"member": "at the two atoms of one dimer (Si–Cl and Si–H)", "note": "Its own record lists a doubt.", "r²SCAN+rVV10": 2.96, "HSE06-D3(BJ)": 2.89, "rev-vdW-DF2": 2.69, "RPBE": 2.52}], "agreement": {"margin": 0.03, "all methods but RPBE": {"on_each_member's_sign": {"agree": 2, "disagree": 0}, "on_each_pair's_order": {"agree": 1, "disagree": 0}}, "all methods": {"on_each_member's_sign": {"agree": 2, "disagree": 0}, "on_each_pair's_order": {"agree": 1, "disagree": 0}}, "HSE06-D3(BJ) against r²SCAN+rVV10": {"on_each_member's_sign": {"agree": 2, "disagree": 0}, "on_each_pair's_order": {"agree": 1, "disagree": 0}, "mean_difference": -0.09, "mean_absolute_difference_as_percent_of_the_mean_size": 3.1, "mean_absolute_difference_in_changes_between_members_as_percent_of_their_mean_size": 40.0}, "rev-vdW-DF2 against r²SCAN+rVV10": {"on_each_member's_sign": {"agree": 2, "disagree": 0}, "on_each_pair's_order": {"agree": 1, "disagree": 0}, "mean_difference": -0.345, "mean_absolute_difference_as_percent_of_the_mean_size": 11.9, "mean_absolute_difference_in_changes_between_members_as_percent_of_their_mean_size": 150.0}, "RPBE against r²SCAN+rVV10": {"on_each_member's_sign": {"agree": 2, "disagree": 0}, "on_each_pair's_order": {"agree": 1, "disagree": 0}, "mean_difference": -0.59, "mean_absolute_difference_as_percent_of_the_mean_size": 20.3, "mean_absolute_difference_in_changes_between_members_as_percent_of_their_mean_size": 300.0}}}, {"quantity": "the reaction energy, in eV", "methods_and_checks": ["Plane-wave PAW DFT on slabs in the DFT code, with no zero-point terms. A learned potential proposed the structures, r²SCAN+rVV10 converged them, and any other method is a single point on those. This sort of step missed our check against measurements. Against 6 measured barriers to the desorption of H₂ from Si, Ge and diamond, and of HCl and HBr from Ge, with zero-point terms added and the lowest of our mechanisms for each, r²SCAN+rVV10 was off by 0.33 eV on average (15% of their mean size), and too high in 4. On the same structures the error was 0.34 eV (15%) in HSE06-D3(BJ), 0.43 eV (19%) in rev-vdW-DF2, 0.49 eV (21%) in RPBE. Of 8 differences over 0.3 eV between those cases, r²SCAN+rVV10 had the right sign in 8, and was off by 0.63 eV (39%) on average. Most of the references rest on desorption peaks with an assumed prefactor, and are uncertain by about 15%. The largest misses, on diamond, are each for one mechanism. RPBE has no dispersion term, so can put a state that dispersion binds, as it does a large adsorbed molecule, far too high. The methods' agreement is therefore also counted without it."], "members": [{"member": "at neighbouring atoms of two dimers in one row (Si–Cl and Si–H)", "note": "Its own record lists a doubt.", "r²SCAN+rVV10": 2.86, "HSE06-D3(BJ)": 2.75, "rev-vdW-DF2": 2.44, "RPBE": 2.12}, {"member": "at the two atoms of one dimer (Si–Cl and Si–H)", "note": "Its own record lists a doubt.", "r²SCAN+rVV10": 2.96, "HSE06-D3(BJ)": 2.89, "rev-vdW-DF2": 2.69, "RPBE": 2.38}], "agreement": {"margin": 0.03, "all methods but RPBE": {"on_each_member's_sign": {"agree": 2, "disagree": 0}, "on_each_pair's_order": {"agree": 1, "disagree": 0}}, "all methods": {"on_each_member's_sign": {"agree": 2, "disagree": 0}, "on_each_pair's_order": {"agree": 1, "disagree": 0}}, "HSE06-D3(BJ) against r²SCAN+rVV10": {"on_each_member's_sign": {"agree": 2, "disagree": 0}, "on_each_pair's_order": {"agree": 1, "disagree": 0}, "mean_difference": -0.09, "mean_absolute_difference_as_percent_of_the_mean_size": 3.1, "mean_absolute_difference_in_changes_between_members_as_percent_of_their_mean_size": 40.0}, "rev-vdW-DF2 against r²SCAN+rVV10": {"on_each_member's_sign": {"agree": 2, "disagree": 0}, "on_each_pair's_order": {"agree": 1, "disagree": 0}, "mean_difference": -0.345, "mean_absolute_difference_as_percent_of_the_mean_size": 11.9, "mean_absolute_difference_in_changes_between_members_as_percent_of_their_mean_size": 150.0}, "RPBE against r²SCAN+rVV10": {"on_each_member's_sign": {"agree": 2, "disagree": 0}, "on_each_pair's_order": {"agree": 1, "disagree": 0}, "mean_difference": -0.66, "mean_absolute_difference_as_percent_of_the_mean_size": 22.7, "mean_absolute_difference_in_changes_between_members_as_percent_of_their_mean_size": 160.0}}}]}